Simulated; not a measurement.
{"formula": "C4H7LiO6", "space_group": "P2_1/c", "property": "band gap", "method": {"name": "HSE06, without phonons or spin–orbit coupling, but for the values that name the coupling", "program": "dft", "known_error": "In our tests on crystals other than halides to which it gave 4 to 6 eV, HSE06 missed 14 measured band gaps by 0.4 eV on average, nearly always too narrow, and 28 edges of absorption by as much, either way."}, "notes": ["Whether the gap is direct is left open, since the calculated cell is nearly 2 copies of a smaller one, whose bands it folds together."], "values": {"band_gap_eV": 4.51, "gap_type": null, "least_direct_gap_eV": null, "band_gap_with_spin_orbit_eV": 4.51}, "structure": {"cell": {"a": 5.778, "b": 5.775, "c": 19.391, "beta": 106.16}, "sites": [["Li", "4e", 0.0101, 0.1004, 0.2258], ["H", "4e", 0.0166, 0.2498, 0.5907], ["H", "4e", 0.0252, 0.7443, 0.0322], ["H", "4e", 0.1356, 0.7447, 0.6683], ["H", "4e", 0.1458, 0.2423, 0.8538], ["H", "4e", 0.3966, 0.2461, 0.5045], ["H", "4e", 0.4142, 0.2491, 0.2731], ["H", "4e", 0.4247, 0.2263, 0.195], ["C", "4e", 0.1657, 0.7488, 0.4449], ["C", "4e", 0.1899, 0.7473, 0.0157], ["C", "4e", 0.3509, 0.7417, 0.4051], ["C", "4e", 0.4104, 0.7467, 0.0779], ["O", "4e", 0.0038, 0.2237, 0.8122], ["O", "4e", 0.2856, 0.729, 0.3389], ["O", "4e", 0.3114, 0.2374, 0.2237], ["O", "4e", 0.3809, 0.244, 0.4329], ["O", "4e", 0.382, 0.7514, 0.6392], ["O", "4e", 0.4206, 0.2483, 0.0609]], "relaxed_in": "r²SCAN+rVV10", "starting_structure": "a measured one from the Crystallography Open Database"}, "ground_state": {"method": "r²SCAN+rVV10", "program": "dft", "energy_above_hull_meV_per_atom": 116, "band_gap_eV": 3.4, "magnetic_order": "none"}, "notes_on_the_results": {"notes": ["Spin–orbit coupling doesn't change the gap in r²SCAN on this structure, and so is taken not to change HSE06's."]}, "run_times": {"this_property": ["HSE06 single point with band energies (72 atoms, 12 k-points, bands at 7 k-points): 34 s on 16 vCPUs (AMD EPYC).", "r²SCAN single point, 2 runs (72 atoms): 9 s (18 k-points) and 18 s (64 k-points) on 16 vCPUs (AMD EPYC).", "r²SCAN single point with band energies, 3 runs (72 atoms, 18 k-points): from 12 s (bands at 10 k-points) to 22 s (bands at 57 k-points) on 16 vCPUs (AMD EPYC), summing to 49 s.", "r²SCAN+SOC single point with band energies (72 atoms, 18 k-points, with a search for the band edges over many further k-points): 35 s on 16 vCPUs (AMD EPYC).", "Together these used 39 vCPU-minutes.", "Of these, the runs added for a study of the band edges with spin–orbit coupling (methods run: r²SCAN, r²SCAN+SOC) used 30 vCPU-minutes.", "A calculation may also rest on runs that weren't added for it."]}}